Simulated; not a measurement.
{"formula": "CaAu2SiTe4", "space_group": "I222", "property": "one free layer's structure and bands, and the energy to peel it off the crystal", "method": {"name": "r²SCAN+rVV10, with HSE06 for the gap that is marked so", "program": "dft", "known_error": "In our tests its exfoliation energies lay within the wide scatter of measurements for three crystals and 35% under the one measurement for a fourth, the gaps of 11 monolayers were on average a fifth narrower than tunnelling spectra give on a substrate (which itself narrows them), and the ionisation energies of three dichalcogenides were within 0.15 eV of the usual values on a substrate, so that with the narrow gaps their affinities came out 0.4 to 0.6 eV too large, while wide-gap BN's ionisation energy was 1.5 eV too small. Those tests were all without HSE06."}, "notes": ["Energies are for each Å² that the layer has in the crystal.", "The layer's other figures leave out spin–orbit coupling.", "The layer was relaxed with about 14 Å of vacuum between its images, keeping its symmetry, and wasn't tested for distortions or unstable vibrations. Its cell is converged to about 0.3% by its stress, with any steps made between relaxations in fixed cells.", "The space group and the ground state are the bulk crystal's, as are the sizes of the errors in the later notes, though their warnings about the method hold for the layer too.", "The remaining notes are on the crystal's structure and ground state.", "Without spin–orbit coupling, a narrow gap in r²SCAN+rVV10 of a compound of Sb, Te, Hg or Tl can be too wide as well as too narrow."], "caution": "Some of these results are doubtful; see the notes after them.", "structure": {"free_layer": {"layer_group_in_its_standard_setting": "p222", "cell": {"a": 6.344, "b": 7.012, "gamma": 90.0}, "columns": ["element", "x", "y", "height_Å"], "atoms": [["Ca", 0.0, 0.0, 0.0], ["Au", 0.5, 0.2145, 0.0], ["Au", 0.5, 0.7855, 0.0], ["Si", 0.0, 0.5, 0.0], ["Te", 0.2079, 0.6935, -1.705], ["Te", 0.7921, 0.3065, -1.705], ["Te", 0.2079, 0.3065, 1.705], ["Te", 0.7921, 0.6935, 1.705]], "relaxed_in": "r²SCAN+rVV10"}, "bulk_crystal": {"cell": {"a": 7.111, "b": 7.618, "c": 9.038}, "sites": [["Ca", "2a", 0, 0, 0], ["Au", "4h", 0.5, 0.3025, 0], ["Si", "2d", 0, 0.5, 0], ["Te", "8k", 0.2022, 0.31, 0.1677]], "relaxed_in": "r²SCAN+rVV10", "starting_structure": "a calculated one from the Alexandria database"}}, "values": {"exfoliation_energy_meV_per_Å2": null, "exfoliation_energy_without_relaxing_the_layer_meV_per_Å2": 25.4, "layer_band_gap_eV": null, "layer_spacing_in_the_crystal_Å": 4.52, "shortest_contact_between_layers_Å": 3.44}, "ground_state": {"method": "r²SCAN+rVV10", "program": "dft", "energy_above_hull_meV_per_atom": 96, "magnetic_order": "none"}, "notes_on_the_results": {"notes": ["As the free layer relaxes it breaks or forms bonds (Au–Au goes from 4.61 to 3.01 Å), so it's no longer the crystal's layer. So the relaxed layer's figures are unreliable, and none is given as a value. Its structure is given as its runs left it.", "The layer changes its shape when it's freed, with atoms moving by up to 0.6 Å.", "Where the edges lie is less sure than the gap, since other valleys may come close.", "In HSE06, by the DFT code, at the same positions and without spin–orbit coupling, the layer's gap is 2.36 eV, indirect by 0.15 eV. The crystal's gap in HSE06 is 1.04 eV.", "In the DFT code's r²SCAN+rVV10, the layer's gap is 1.75 eV with spin–orbit coupling and 1.86 eV without.", "The shortest contact between the crystal's layers is Au–Te, which may be partly a chemical bond, unlike those in the van der Waals crystals of our tests."]}, "run_times": {"this_property": ["r²SCAN+rVV10 single point, 13 runs (8 atoms): from 18 s (12 k-points, cell with vacuum) to 40 s (160 k-points) on 4 vCPUs (AMD EPYC), summing to 6.0 min.", "r²SCAN+rVV10 relaxation in a fixed cell, 7 runs (8 atoms, 20 k-points, cell with vacuum): from 10 s (4 steps) to 17 s (9 steps) on 16 vCPUs (AMD EPYC), summing to 93 s.", "r²SCAN+rVV10 relaxation in a fixed cell, 3 runs (8 atoms, 20 k-points, cell with vacuum): from 29 s (4 steps) to 36 s (6 steps) on 4 vCPUs (AMD EPYC), summing to 96 s.", "r²SCAN+rVV10 single point with band energies, 4 runs (8 atoms, cell with vacuum): from 12 s (12 k-points, bands at 26 k-points) to 17 s (16 k-points, bands at 36 k-points) on 16 vCPUs (AMD EPYC), summing to 59 s.", "HSE06 single point with band energies (8 atoms, 18 k-points, bands at 2 k-points): 23 s on 32 vCPUs (AMD EPYC).", "HSE06 single point (8 atoms, 4×4×4 k-mesh): 18 s on 16 vCPUs (AMD EPYC).", "r²SCAN+rVV10+SOC single point with band energies, 2 runs (8 atoms, 12 k-points, cell with vacuum): 25 s (with a search for the band edges over many further k-points) and 26 s (bands at 12 k-points) on 16 vCPUs (AMD EPYC).", "Together these used 1.7 vCPU-hours."]}}